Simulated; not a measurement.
{"formula": "BiSbTe3", "space_group": "R3m", "property": "point defect", "of": {"defect": "Sn on Bi's site"}, "method": {"name": "DD-RSH-CAM supercell at one k-point, with the atoms held where r²SCAN+rVV10 left them after a search in PBEsol, and corrected for its size", "program": "VASP 6.6.1, with our DFT code for the band gap and the permittivities, and pydefect 0.10.1 for the correction", "known_error": "Seventeen donors' levels were 0.19 eV from measured ones on average, but the six deeper than 0.1 eV were 0.4 off and the worst 1.7."}, "notes": ["Those differ slightly, which adds to the error of any difference between the runs, and can by itself fail a check.", "Only the nearest neighbours are listed, so longer bonds may be left out.", "A shallow level's depth isn't the hybrid's own, since the model takes its mass and permittivity from the study in r²SCAN.", "The remaining notes are on the crystal's structure and ground state.", "Without spin–orbit coupling, the gap in r²SCAN+rVV10 of a compound of Pb, Bi or Po can be far wider than the real one, as it is in PbTe and Bi₂Te₃.", "With spin–orbit coupling a gap in r²SCAN+rVV10 is usually too narrow, so it needn't be nearer the real one than the gap without."], "caution": "Some of these results are doubtful; see the notes after them.", "values": {"host_band_gap_eV": 0.5, "stable_charges": [0, -1], "transition_levels": [{"charges": "0/-1", "above_valence_band_eV": 0.0, "below_conduction_band_eV": 0.5, "kind": "shallow acceptor"}]}, "structure": {"cell": {"a": 4.338, "c": 31.251}, "sites": [["Bi", "3a", 0, 0, 0], ["Sb", "3a", 0, 0, 0.2046], ["Te", "3a", 0, 0, 0.3893], ["Te", "3a", 0, 0, 0.6006], ["Te", "3a", 0, 0, 0.8181]], "relaxed_in": "r²SCAN+rVV10", "starting_structure": "a calculated one from the Materials Project"}, "ground_state": {"method": "r²SCAN+rVV10", "program": "our DFT code", "energy_above_hull_meV_per_atom": 2, "magnetic_order": "none"}, "notes_on_the_results": {"notes": ["Charges from +1 to −1 were calculated, in a supercell of 50 atoms whose images lie 11.5 Å apart. There, at one mean-value k-point, away from Γ, VASP relaxed six defect structures with PBEsol, and then, with r²SCAN+rVV10, the best at each charge that the defect held. A relaxation stops, often at its first step in the second functional, once it is predicted to gain under 4 meV more in the first or 8 meV in the second, and that gain is counted. One that runs out of steps may have up to 50 meV left. The size correction (after Kumagai and Oba) uses a static permittivity of 23 to 150 by axis, from our DFT code's perturbation theory with r²SCAN. That functional gives this crystal a direct gap of only 0.51 eV, so the permittivity is a rough one, from a coarse k-mesh that avoids the points of high symmetry.", "VASP then ran DD-RSH-CAM on three of the defect's structures and on the perfect cell, with the atoms held. Those are the states that were stable in r²SCAN or might become so, and the hybrid hasn't tested any other charge. The valence-band top is the perfect cell's highest level, moved by r²SCAN's step from its k-point to the true top, and the gap of 0.5 eV is DD-RSH-CAM's by our DFT code. Spin–orbit coupling is left out, and may narrow that gap by up to about 1 eV. DD-RSH-CAM's share of exact exchange falls from 100% at short range to 3% at long range, which is the inverse of the crystal's electronic permittivity, and is half way between at 0.4 Å.", "As the Fermi level rises through the gap, the defect's charge goes from 0 to −1. (0/−1) is shallow: no deeper state of its hole was found, and a hydrogen-like model with a calculated band mass of 0.19 free-electron masses binds it by under 0.01 eV. No positive state was found to be stable in the gap (though the crossing (+1/−1) lies only 0.02 eV inside the valence band).", "Counting from the valence-band top, the study from r²SCAN+rVV10's energies, in HSE06's gap of 0.6 eV, has (0/−1) shallow, under 0.01 eV from the valence-band top by a hydrogen-like model.", "At a charge of −1, it has 6 Te at 3.03 to 3.26 Å, where Bi had 6 Te at 3.05 to 3.25 Å."]}, "run_times": {"this_property": ["Our DFT code, r²SCAN DFPT permittivity and Born charges with their ground state (5 atoms, 338 k-points, further k-points of its own for the field's response): 64 s on 16 vCPUs (AMD EPYC).", "Our DFT code, RPA@r²SCAN dielectric matrix at one q-point with its ground state (5 atoms, 4 k-points, 708 empty bands, 150 eV screening cutoff): 9 s on 16 vCPUs (AMD EPYC).", "Our DFT code, DD-RSH-CAM single point (5 atoms, 100 k-points): 39 s on 16 vCPUs (AMD EPYC).", "Our DFT code, DD-RSH-CAM's screened stand-in single point with band energies (5 atoms, 100 k-points, bands at 9 k-points): 2.2 min on 16 vCPUs (AMD EPYC).", "Our DFT code, r²SCAN single point, 2 runs (5 atoms): 9 s (64 k-points) and 10 s (338 k-points) on 4 vCPUs.", "Our DFT code, r²SCAN single point with band energies, 4 runs (5 atoms): from 8 s (144 k-points, bands at 14 k-points) to 15 s (144 k-points, bands at 88 k-points) on 4 vCPUs, summing to 39 s.", "Our DFT code, HSE06 single point with band energies (5 atoms, 100 k-points, bands at 9 k-points): 97 s on 16 vCPUs (AMD EPYC).", "Our DFT code, r²SCAN DFPT permittivity and Born charges with their ground state (5 atoms, 50 k-points): 2.5 min on 4 vCPUs (AMD EPYC).", "Our DFT code, r²SCAN DFPT Γ-point phonons with their ground state (5 atoms, 50 k-points): 6.8 min on 4 vCPUs (Intel Xeon 6975P-C).", "pydefect, finite-size charge corrections, 8 runs: 2 to 3 s each on 4 vCPUs (Intel Xeon), summing to 20 s.", "Its runs, timed or not, include those on the perfect crystal, and the semilocal search for the defect's structures."]}}